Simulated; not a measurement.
{"formula": "SrAl2O4", "space_group": "P2_1", "property": "point defect", "of": {"defect": "Li on Sr's site", "site": ["Sr", "2a", 0.199, 0, 0.0303]}, "method": {"name": "r²SCAN supercell at one k-point, searched from several starting structures in PBEsol, corrected for its size, and set against HSE06's band edges", "program": "VASP 6.6.1, with our DFT code for the band edges and the permittivity, and pydefect 0.10.1 for the correction", "known_error": "Twenty-four acceptors' levels were 0.26 eV from measured ones on average, and mostly too deep, and localised holes were up to 0.8 eV too deep; formation energies were 0.5 eV off for Schottky and Frenkel pairs, nearly all in halides, and a like calculation of neutral oxygen vacancies was 0.8 eV off."}, "notes": ["Places off the site weren't searched at a charge of −1, and so small an ion may lie lower at one. Only the nearest neighbours are listed, so longer bonds may be left out. HSE06 often makes so wide a gap too narrow, by a few tenths of an eV or, in the widest, by over 2 eV, so levels may lie further from one edge or both than is given, and one just inside the true gap may be missed. The edges' error also passes into the formation energies of charged states, and of those with a shallow or localised carrier.", "The remaining notes are on the crystal's structure and ground state.", "The gap in r²SCAN is typically 20 to 30% too narrow, by our tests."], "caution": "Some of these results are doubtful; see the notes after them.", "values": {"host_band_gap_eV": 5.95, "stable_charges": [0, -1], "further_charges_may_be_stable": true, "transition_levels": [{"charges": "0/-1", "above_valence_band_eV": 1.68, "below_conduction_band_eV": 4.28, "kind": "hole localised at the defect"}], "formation_energy_with_fermi_level_at_valence_band_top_eV": {"0": 2.4, "-1": 4.08}, "formation_energy_with_fermi_level_in_mid_gap_eV": 1.1, "growth_for_these_energies": {"favours_the_defect": "most", "chemical_potentials_from_elements_at_0_K_eV": {"Li": -2.92, "Sr": -5.36}, "in_equilibrium_with": ["O₂ gas at 1000 K and 1 bar", "solid Sr₂Al₆O₁₁ from the Materials Project", "solid LiAlO₂ from the Materials Project"]}, "unpaired_electrons": {"0": 1, "-1": 0}, "capture_of_a_carrier": {"charge_before": 0, "captures": "electron", "zero_phonon_line_eV": 4.28, "relaxation_energy_eV": 1.3, "mean_phonon_energy_meV": 66, "huang_rhys_factor": 19.6, "classical_barrier_to_nonradiative_capture_eV": 1.71, "emission_peak_if_radiative_eV": 2.98, "emission_width_at_300_K_eV": 0.75}}, "structure": {"cell": {"a": 5.164, "b": 8.808, "c": 8.445, "beta": 93.5}, "sites": [["Sr", "2a", 0.199, 0, 0.0303], ["Sr", "2a", 0.2516, 0.9929, 0.4898], ["Al", "2a", 0.2, 0.323, 0.32], ["Al", "2a", 0.2222, 0.3247, 0.7082], ["Al", "2a", 0.2713, 0.6547, 0.2], ["Al", "2a", 0.2883, 0.662, 0.8099], ["O", "2a", 0.0623, 0.1985, 0.8287], ["O", "2a", 0.0979, 0.8276, 0.7941], ["O", "2a", 0.1016, 0.5093, 0.7322], ["O", "2a", 0.1181, 0.275, 0.5131], ["O", "2a", 0.3439, 0.5027, 0.3282], ["O", "2a", 0.3541, 0.6064, 0.0082], ["O", "2a", 0.4083, 0.1769, 0.2687], ["O", "2a", 0.4369, 0.8218, 0.2639]], "relaxed_in": "r²SCAN", "starting_structure": "a measured one from the Crystallography Open Database"}, "ground_state": {"method": "r²SCAN", "program": "our DFT code", "energy_above_hull_meV_per_atom": 0, "magnetic_order": "none"}, "notes_on_the_results": {"notes": ["Charges from +1 to −1 were calculated, in a supercell of 56 atoms whose images lie 9.6 Å apart. There, at one mean-value k-point, away from Γ, VASP relaxed eight defect structures with PBEsol, and then, with r²SCAN, the best at each charge that the defect held. A relaxation stops, often at its first step in the second functional, once it is predicted to gain under 4 meV more in the first or 8 meV in the second, and that gain is counted. One that runs out of steps may have up to 50 meV left. The size correction (after Kumagai and Oba) uses a static permittivity of 7.1 to 10.6 by axis. Of two sites it is on the one that is lowest at a charge of −1, by 0.14 eV in PBEsol. Its other charges were started only there, and on another site its levels may differ.", "Aligned by the mean electrostatic potential, HSE06's valence-band top lies 0.81 eV below r²SCAN's, and its conduction-band bottom 0.21 eV above r²SCAN's, whose gap is 4.92 eV with the supercell's settings. Unless it is said below, a deep level stays put while those edges move, so its depth changes by that edge's shift.", "At the level (0/−1) the hole is localised on a single O (one with 2 Al and 1 Sr neighbours). Its energy is taken from the orbital that it empties, in the distorted cell with that orbital filled, since r²SCAN would spread it out, and moves with the valence-band top from r²SCAN to HSE06. It isn't known whether the defect can turn positive, since no starting structure put a second hole into the first one's distortion.", "At a charge of −1, it has 3 O at 1.95 to 2.06 Å, where Sr had 7 O at 2.51 to 3.00 Å (of which 4 O are now 3.42 to 3.77 Å away), and lies 1.0 Å off the site. At a charge of 0 the defect has the localised hole. 73% of its orbital is on one O, with 20% in all on two more O nearby. The first O's 2 bonds to Al, of 1.75 Å, lengthen by 0.08 Å, and its bond to Sr, of 2.46 Å, lengthens by 0.23 Å.", "At a charge of 0 the defect can capture an electron from the conduction-band bottom, which frees 4.28 eV. The atoms then move, by 2.9 amu^½ Å in mass-weighted distance, and give 1.30 eV to phonons, so the emission peaks at 2.98 eV. Of that relaxation, 0.49 eV is the correction for the cell's size, mostly for the ions' polarisation beyond it. The motion and its forces are only those within the cell. By the forces that set off that motion, the phonons' mean energy is 66 meV, and so the Huang–Rhys factor is 20. That makes the band 0.69 eV wide at half its height in the cold, and 0.75 eV at 300 K. The two states' parabolas cross 1.7 eV up, which is the classical barrier to capture without light. Any error in HSE06's gap passes into these energies. Stiff modes rule the phonons' mean energy, so the Huang–Rhys factor is a lower bound. In our tests in GaN, this method's emission peaks were 0.15 to 0.9 eV too low.", "By this method a hole also traps itself in the perfect crystal, by 1.03 eV, so no more than the rest of its depth binds it to the defect.", "With the Fermi level at the valence-band top, the formation energy is 3.95 eV at a charge of +1. By these runs that charge is never stable, and in a larger cell the defect may not keep it.", "O₂ is taken as no richer than at 1000 K and 1 bar, and all else is at 0 K. With the Fermi level less than 1.87 eV below the conduction-band bottom its energy is below zero, so it would form until it had pushed the Fermi level back."]}, "run_times": {"this_property": ["Our DFT code, r²SCAN single point (28 atoms, 24 k-points): 19 s on 4 vCPUs (AMD EPYC).", "Our DFT code, HSE06 single point with band energies (28 atoms, 16 k-points, bands at 1 k-point): 72 s on 16 vCPUs (AMD EPYC).", "Our DFT code, r²SCAN single point with band energies (28 atoms, 54 k-points, bands at 4 k-points): 8 s on 16 vCPUs (AMD EPYC).", "Our DFT code, r²SCAN DFPT Γ-point phonons, permittivity and Born charges with their ground state (28 atoms, 24 k-points, further k-points of its own for the field's response): 69 s on 16 vCPUs (AMD EPYC).", "pydefect, finite-size charge corrections, 18 runs: 2 to 4 s each on 4 vCPUs (AMD EPYC), summing to 50 s.", "Its runs, timed or not, include those on the perfect crystal, and any on an element, but not those behind its hull of competing phases."]}}